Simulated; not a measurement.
{"formula": "Ti6NbAl5", "space_group": "Cmmm", "property": "orbital make-up of the electronic states", "method": {"name": "r²SCAN, with Löwdin's projections of the states", "program": "our DFT code", "known_error": "In our tests on 61 crystals, our DFT code and VASP agreed within 0.05 eV on a centre and 1 point on a share nine times in ten, but another choice of orbitals often changes a share by 10 to 60% of itself, and typically moves a centre by 0.1 eV, or by 0.3 for an early metal's d and 0.7 for a metal's p."}, "notes": ["Our DFT code projects the states on free atoms' orbitals, made orthogonal by Löwdin's method, and our own script averages over energy, so counts and shares are approximate.", "A shell's centre is the mean energy of the middle 80% of its filled states, over all its element's atoms, and its marks are the means around their 10% and 90% points. Its count includes its share of the bonds, so a formally empty shell has one too.", "Energies are from the Fermi level, and states are counted down to −17 eV. A shell may have gaps between its marks, so its centre is a mean and needn't be a level. Weight in a distant band can pull a mark far out, and the centre too.", "Densities of states are of both spins, and are converged to about 5%, except beside narrow peaks and in dips. Those at the Fermi level are averaged over about 0.1 eV, so beside a steep edge they take in its tail.", "The rest of the states lies in shells that aren't named, such as most elements' outer s, or in no orbital, as between the atoms. Most metals' empty p shells aren't projected on, so their neighbours' counts and shares take in part of that weight."], "caution": "The crystal's structure or ground state is in some doubt; see the notes after the results.", "values": {"filled_shells": {"Ti 3d": {"electrons_per_atom": 3.0, "centre_eV": -1.67, "lower_mark_eV": -4.1, "upper_mark_eV": -0.3}, "Nb 4d": {"electrons_per_atom": 4.5, "centre_eV": -1.71, "lower_mark_eV": -4.0, "upper_mark_eV": -0.8}, "Al 3p": {"electrons_per_atom": 2.4, "centre_eV": -2.94, "lower_mark_eV": -6.1, "upper_mark_eV": -1.1}}, "states_at_the_fermi_level_per_eV_per_atom": 0.78, "mean_states_per_eV_per_atom_in_ranges_from_the_fermi_level": {"−1.5 to 0 eV": 0.8, "−0.3 to 0 eV": 0.59, "0 to 0.3 eV": 0.93, "0 to 1.5 eV": 1.26}, "shares_at_the_fermi_level_percent": {"Ti 3d": 81, "Al 3p": 7, "Nb 4d": 5, "the rest": 8}, "states_at_the_fermi_level_per_eV_per_atom_of_its_element": {"Ti 3d": 1.25, "Nb 4d": 0.46, "Al 3p": 0.13}}, "structure": {"cell": {"a": 4.536, "b": 13.661, "c": 6.311}, "sites": [["Ti", "4k", 0, 0, 0.2622], ["Ti", "8n", 0, 0.3317, 0.2423], ["Nb", "2b", 0.5, 0, 0], ["Al", "2c", 0.5, 0, 0.5], ["Al", "4i", 0, 0.1547, 0], ["Al", "4j", 0, 0.1702, 0.5]], "relaxed_in": "r²SCAN", "starting_structure": "a calculated one from the Alexandria database"}, "ground_state": {"method": "r²SCAN", "program": "our DFT code", "energy_above_hull_meV_per_atom": 42, "magnetic_order": "ferromagnetic", "kind_of_order_is_decided_in_this_method": false}, "notes_on_the_results": {"notes": ["Within 1.5 eV of the Fermi level the density of states, per eV and atom and averaged over about 0.1 eV, is highest (1.63) at +0.80 eV. Within 1.5 eV of the Fermi level it is lowest (0.37) at −0.40 eV.", "The remaining notes are on the crystal's structure and ground state.", "The magnetic order is undecided, since the lowest states are too close to rank with confidence. DFT often gives a metal weak moments that the real one lacks, so this one's may not be real."]}, "run_times": {"this_property": ["Our DFT code, r²SCAN single point with density of states (12 atoms, 384 k-points, 2,475-point k-mesh for the density of states, spin-polarised): 88 s on 16 vCPUs (AMD EPYC)."]}}